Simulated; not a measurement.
{"property": "formation energy and charge levels of a defect in a 2D semiconductor or insulator", "host": "monolayer MoTe₂ (2H)", "formula": "MoTe2", "defect": "an adatom of B", "symbol": "B_ad", "series": ["Adatoms on monolayer MoTe₂, with what is put in changing", "Monolayers with B as an adatom, with the host changing"], "method": "Plane-wave PAW DFT in our DFT code, on a free-standing monolayer that repeats only in its plane, with no symmetry and no vibrations. r²SCAN+rVV10 made 96 rough relaxations in a cell of 36 sites at one k-point, from different sites, remade bonds, random moves and net spins, and from the lowest neutral shapes among 120 relaxations in the learned potential PET-MAD and in another. r²SCAN+rVV10 relaxed the lowest few at each charge in the main cell of 108 sites at Γ, and HSE06, which has no dispersion here, relaxed the lowest few of those, and each charge's shape at the next. r²SCAN+rVV10 also tried HSE06's lowest. rev-vdW-DF2 relaxed only r²SCAN+rVV10's lowest, or failing that HSE06's. Each of these three functionals has its own lattice, which is held. Forces were brought under 0.025 eV/Å. The charges from −2 to +2 were tried. The screened hybrid is a single point on HSE06's structure. It is r²SCAN with a share of exact exchange that follows the sheet's calculated screening, from 5% at short range to 100% at long range. Spin–orbit coupling is only in the values that name it, which are single points with any moment along the normal. Each listed charge's lowest state in the main cell was tested by our DFT code's search for lower electronic states. A charged cell is corrected to a lone defect by our own form of the dielectric-slab correction (after Komsa and others, Phys. Rev. X 4, 031044), with r²SCAN+rVV10's static polarisabilities and the far atoms' potentials.", "lab_check_and_known_error": "This kind missed its lab check for levels, sites and ionisation energies, and passed it for the type of doping. The levels were measured by tunnelling in Mo and W dichalcogenides on substrates, while these sheets are free, and are themselves uncertain by 0.1 to 0.35 eV. With spin–orbit shifts added, HSE06's one-electron levels missed 21 measured depths by 0.30 eV on average (14% of the gap, against a mark of 10%), mostly by being shallower, and ordered 87% of clearly different pairs rightly. Its charge transition levels missed 12 by 0.29 eV (15%), the screened hybrid's by 0.27 (14%), and both ordered only 55% rightly. HSE06 had the measured type of doping in 24 of 26 cases, and the site, shape or spin in 10 of 14, some of them measured on thicker crystals, and two hosts' ionisation energies missed by 3% on average. Before doubtful measurements were set aside those were 25 of 29, 10 of 15 and, for three hosts, 6%. No formation energy was checked against a measurement. In r²SCAN+rVV10, and mostly in Mo and W dichalcogenides, a cell about twice as large moved formation energies and levels by 0.02 eV on average (under 1% of the mean energy or gap), though a shallow carrier's can move by 0.2. In that functional VASP repeated 49 formation energies to 0.02 eV on average (0.7% of their mean size), and 99 levels to under 0.01 eV (0.3% of the gap). In 59 cases from across this kind, a search with three times the starts found an HSE06 state that was over 0.1 eV lower (4% of a typical gap) at 10 of 195 charges, by up to 0.85 eV, though at none in a Mo or W dichalcogenide.", "definitions": "A defect counts as named while its guests stay near their sites and no other atom leaves its own by most of a bond. Other defects of the same atoms, such as swaps, weren't searched in full. Charge transition levels are thermodynamic, between the lowest shapes and spins found at each charge, and include the weakly screened energy of charging a sheet in vacuum. Of the band gaps, only the screened hybrid's and G₀W₀'s have that energy too, so a level just beyond another method's edge (a negative depth) can be inside a free sheet's gap. The screened hybrid's depths can be a few tenths of an eV too large, as its gap is mostly wider than G₀W₀'s and lacks spin–orbit coupling. A substrate or a dielectric would narrow the gap, and make donors and acceptors shallower. A carrier spreads over the cell if its mean weight on the outer half of the atoms is over 60% of that on all. A charge that is only such a carrier isn't counted, and a method that doesn't hold a charge has no value for its levels. A defect that is positive at mid-gap acts as a donor, and one that is negative as an acceptor, while a neutral one may still be a deep trap. There two charges are given where a level lies within 0.1 eV, and a neutral defect's spread carrier counts as given up. The screening length is 2π times the in-plane polarisability. One-electron levels are Kohn–Sham eigenvalues above that method's valence band, aligned by the far atoms with no charge correction. They're among the ten bands on either side of the last filled one, less those that spread over the cell. Without spin or spin–orbit coupling each holds two electrons. HSE06's solid reservoirs have r²SCAN+rVV10's cells, which are scaled to its own minimum unless they hold layers, chains or molecules. In a limit that is rich in one of the host's elements, the monolayer sets the other's, and no further compound is considered. A method in which the monolayer is unstable against its elements has no such limits. Heights count from the bent sheet, and nearest atoms are in Å from the defect's middle, with z along the normal. Moments are Hirshfeld's. A small v is a vacancy.", "notes": ["In HSE06 and r²SCAN+rVV10 neutral B_ad is metastable, since the same atoms are lower as another defect, which is described at the end. No barrier between them was calculated, and no other neutral value is of that form.", "In HSE06 the level to the charge +2 lies well inside the valence band, and isn't listed.", "At the charge -2, HSE06 didn't hold a further electron at the defect, though a run held it with the same atoms as another defect."], "host_values": {"lattice_constants_Å": {"HSE06": [3.512], "r²SCAN+rVV10": [3.54], "rev-vdW-DF2": [3.538]}, "bonds_in_HSE06_Å": {"Mo–Te": [2.7]}, "band_gap_eV": {"HSE06": 1.57, "screened hybrid": 1.9, "r²SCAN+rVV10": 1.17, "rev-vdW-DF2": 1.11, "r²SCAN+rVV10 with spin–orbit coupling": 1.04, "G₀W₀ from r²SCAN, on HSE06's structure": 1.67}, "valence_band_from_the_vacuum_eV": {"HSE06": -5.22, "screened hybrid": -5.4, "r²SCAN+rVV10": -5.08, "rev-vdW-DF2": -5.08, "r²SCAN+rVV10 with spin–orbit coupling": -4.95}, "static_screening_length_in_r²SCAN+rVV10_Å": 67.6, "carriers_trapped_by_the_perfect_sheet": {"about": "In the same cells and methods, the sheet with no defect was searched for a pair of holes or of electrons that traps itself, from joined atoms and broken bonds, and in HSE06 for a single carrier, from a few distortions. A positive depth means that they are lower trapped than in the band, and a negative one that the state is metastable. No barrier to trapping was calculated, and none of this was checked against a measurement.", "states": [{"carriers": "an electron", "structure_in_HSE06": "No bond is made or broken. The largest moment is 0.78 μB, on Mo.", "transition": "(0/-1)", "below_the_conduction_band_eV": {"HSE06": -0.06, "screened hybrid": 0.02}}, {"carriers": "two electrons", "structure_in_HSE06": "No bond is made or broken. The largest moment is 0.80 μB, on Mo.", "transition": "(0/-2)", "below_the_conduction_band_eV": {"HSE06": -0.33, "screened hybrid": -0.24}}]}, "formation_energy_eV_per_formula_unit": {"HSE06": -1.0, "r²SCAN+rVV10": -0.66, "rev-vdW-DF2": -0.53}}, "formation_energy_when_neutral_eV": {"caution": "Some of these results are doubtful; see the notes after them.", "from α-B": {"HSE06": 3.44, "r²SCAN+rVV10": 3.43, "rev-vdW-DF2": 3.43}, "notes_on_the_results": {"caution": ["At the charge 0 the same atoms were 2.2 eV lower as another defect, in HSE06, which isn't counted."]}}, "energy_released_as_the_free_neutral_atom_joins_the_sheet_eV": {"HSE06": 2.77, "r²SCAN+rVV10": 2.86, "rev-vdW-DF2": 2.77}, "charge_with_the_Fermi_level_at_mid_gap": {"HSE06": "+1 or 0", "screened hybrid": "+1 or 0", "r²SCAN+rVV10": "+1 or 0", "rev-vdW-DF2": "+1 or 0"}, "charges_stable_within_the_gap": {"HSE06": [1, 0, -1], "screened hybrid": [1, 0, -1]}, "charge_transition_levels": [{"transition": "(+1/0)", "caution": "Some of these results are doubtful; see the notes after them.", "from_the_vacuum_eV": {"HSE06": -4.51, "screened hybrid": -4.47, "r²SCAN+rVV10": -4.5, "rev-vdW-DF2": -4.47, "r²SCAN+rVV10 with spin–orbit coupling": -4.48}, "above_the_valence_band_eV": {"HSE06": 0.7, "screened hybrid": 0.93, "r²SCAN+rVV10": 0.58, "rev-vdW-DF2": 0.61, "r²SCAN+rVV10 with spin–orbit coupling": 0.46}, "below_the_conduction_band_eV": {"HSE06": 0.87, "screened hybrid": 0.97, "r²SCAN+rVV10": 0.59, "rev-vdW-DF2": 0.5, "r²SCAN+rVV10 with spin–orbit coupling": 0.57}, "notes_on_the_results": {"caution": ["At the charge +1 the same atoms were 1.9 eV lower as another defect, in r²SCAN+rVV10's rough search, which isn't counted. At the charge 0 the same atoms were 2.2 eV lower as another defect, in HSE06, which isn't counted."]}}, {"transition": "(0/-1)", "caution": "Some of these results are doubtful; see the notes after them.", "from_the_vacuum_eV": {"HSE06": -3.8, "screened hybrid": -3.8, "r²SCAN+rVV10": -3.84, "rev-vdW-DF2": -3.81, "r²SCAN+rVV10 with spin–orbit coupling": -3.83}, "above_the_valence_band_eV": {"HSE06": 1.42, "screened hybrid": 1.6, "r²SCAN+rVV10": 1.23, "rev-vdW-DF2": 1.27, "r²SCAN+rVV10 with spin–orbit coupling": 1.12}, "below_the_conduction_band_eV": {"HSE06": 0.15, "screened hybrid": 0.3, "r²SCAN+rVV10": -0.06, "rev-vdW-DF2": -0.16, "r²SCAN+rVV10 with spin–orbit coupling": -0.08}, "notes_on_the_results": {"caution": ["At the charge 0 the same atoms were 2.2 eV lower as another defect, in HSE06, which isn't counted. At the charge -1 the same atoms were 1.5 eV lower as another defect, in r²SCAN+rVV10's rough search, which isn't counted."]}}], "agreement_of_the_methods": "HSE06, r²SCAN+rVV10 and rev-vdW-DF2 agree on the sign of the formation energy from the elements, and span 0.01 eV, or 0% of the largest. HSE06, screened hybrid, r²SCAN+rVV10 and rev-vdW-DF2 agree on its charge at mid-gap, though a level lies close to there. From the vacuum, the 4 functionals' (+1/0) levels span 0.04 eV, or 3% of HSE06's gap. From the vacuum, the 4 functionals' (0/-1) levels span 0.04 eV, or 3% of HSE06's gap.", "states": [{"charge": 1, "method": "HSE06", "net_spin_μB": 0, "structure": "One B lies 0.23 Å beyond the sheet's outer plane of atoms, in line with a site of Mo along the normal, with 1 Mo at 2.08 Å and 3 Te at 2.17 Å.", "Bader_charges_e": ["B -0.28"], "one_electron_levels_in_the_gap_eV": {"HSE06": ["0.09: filled, 49% on Mo, 32% on Te, 18% on B", "1.40 (×2): empty, 65% on Mo, 32% on Te"], "r²SCAN+rVV10 with spin–orbit coupling": ["0.00 (×2): filled", "0.88 (×2): empty", "0.92 (×2): empty"]}, "charge_correction_eV": 0.65, "nearest_atoms": ["B 0.00 0.00 2.07", "Mo 0.00 0.00 -0.01", "Te 0.00 2.17 1.98", "Te 1.88 -1.08 1.98", "Te -1.88 -1.09 1.98", "Mo -3.50 0.04 0.05", "Mo -1.78 3.01 0.05", "Mo 1.72 -3.05 0.05", "Mo 3.50 0.04 0.05", "Mo 1.79 3.01 0.05", "Mo -1.72 -3.05 0.05", "Te -3.54 2.05 1.85", "Te 3.55 2.05 1.85", "Te 0.00 -4.10 1.85"]}, {"charge": 0, "method": "HSE06", "net_spin_μB": 1, "structure": "One B lies 0.12 Å beyond the sheet's outer plane of atoms, in line with a site of Mo along the normal, with 1 Mo at 2.10 Å and 3 Te at 2.16 (×2) and 2.21 Å.", "largest_moments_μB": ["Mo 0.82", "Mo 0.20", "Mo 0.18", "Mo -0.11", "Mo -0.11"], "Bader_charges_e": ["B -0.27"], "one_electron_levels_in_the_gap_eV": {"HSE06": ["0.17: up, filled, 51% on Mo, 33% on Te, 16% on B", "0.52: up, filled, 64% on Mo, 32% on Te", "1.55: up, empty, 63% on Mo, 33% on Te", "0.21: down, filled, 48% on Mo, 33% on Te, 19% on B"], "r²SCAN+rVV10 with spin–orbit coupling": ["0.11: filled", "0.14: filled", "0.56: filled", "1.02: empty"]}, "nearest_atoms": ["B 0.00 0.00 1.93", "Mo -0.07 -0.04 -0.16", "Te -0.10 2.15 2.05", "Te 1.81 -1.17 2.04", "Te -1.91 -1.11 1.84", "Mo 1.66 2.96 0.04", "Mo 3.41 -0.06 0.04", "Te 3.43 1.97 1.82", "Mo -1.86 2.95 0.03", "Mo 1.64 -3.11 0.03", "Mo -3.64 -0.02 0.01", "Mo -1.83 -3.16 0.01", "Te -3.63 1.98 1.81", "Te -0.09 -4.15 1.81"]}, {"charge": -1, "method": "HSE06", "net_spin_μB": 2, "structure": "One B lies 0.02 Å beyond the sheet's outer plane of atoms, in line with a site of Mo along the normal, with 1 Mo at 2.13 Å and 3 Te at 2.17 Å. Of the host's atoms, these have drawn apart: Mo–Te from 2.70 to 3.16 Å and Mo–Te from 2.70 to 3.17 Å.", "largest_moments_μB": ["Mo 1.47", "Mo 0.09", "Mo 0.07", "Mo 0.06", "Mo 0.06", "Mo 0.06"], "Bader_charges_e": ["B -0.25"], "one_electron_levels_in_the_gap_eV": {"HSE06": ["0.27: up, filled, 50% on Mo, 33% on Te, 17% on B", "0.73 (×2): up, filled, 64% on Mo, 32% on Te", "0.36: down, filled, 45% on Mo, 34% on Te, 21% on B"], "r²SCAN+rVV10 with spin–orbit coupling": ["0.21: filled", "0.28: filled", "0.68: filled", "0.72: filled"]}, "charge_correction_eV": 0.66, "nearest_atoms": ["B 0.00 0.00 1.81", "Mo 0.01 0.01 -0.32", "Te 0.00 2.17 1.97", "Te -1.88 -1.08 1.98", "Te 1.88 -1.08 1.98", "Mo 1.76 -3.06 0.00", "Mo -1.76 -3.07 0.00", "Mo -3.53 0.01 0.00", "Mo -1.77 3.06 0.00", "Mo 3.54 0.01 0.00", "Mo 1.77 3.06 0.00", "Te 3.51 2.03 1.78", "Te 0.00 -4.06 1.79", "Te -3.51 2.03 1.79"], "next_states_found": [{"higher_by_eV": {"HSE06": 0.07}, "net_spin_μB": 0, "structure": "One B lies 0.13 Å beyond the sheet's outer plane of atoms, in line with a site of Mo along the normal, with 1 Mo at 2.10 Å and 3 Te at 2.14, 2.17 and 2.21 Å. Of the host's atoms, these have drawn apart: Mo–Te from 2.70 to 3.20 Å. Its moments are opposed (a broken-symmetry state), so this isn't a true gap between multiplets."}, {"higher_by_eV": {"HSE06": 0.25}, "net_spin_μB": 0, "structure": "One B lies 0.12 Å beyond the sheet's outer plane of atoms, in line with a site of Mo along the normal, with 1 Mo at 2.09 Å and 3 Te at 2.13, 2.18 and 2.21 Å. Of the host's atoms, these have drawn together: Mo–Mo from 3.51 to 2.96 Å and Mo–Mo from 3.51 to 3.15 Å. Of the host's atoms, these have drawn apart: Mo–Te from 2.70 to 3.22 Å."}]}], "the_same_neutral_atoms_as_another_defect": {"lower_by_eV": {"HSE06": 2.16, "r²SCAN+rVV10": 2.0}, "method": "HSE06", "net_spin_μB": 1, "structure": "One B lies in the sheet's middle plane, in a hollow, with 3 Mo at 2.11 and 2.29 (×2) Å and 4 Te at 2.56 Å."}, "run_times": ["r²SCAN+rVV10 single point in our DFT code (36 atoms): 14 s on 4 vCPUs (AMD EPYC).", "r²SCAN+rVV10 rough relaxations of the search, up to eight in turn, in our DFT code, 18 runs (37 atoms): 40 to 2,627 s each on 4 vCPUs (AMD EPYC 9755).", "relaxations with a learned potential, and not DFT (37 atoms): 3 s on one shared H100.", "relaxations with the learned potential PET-MAD, and not DFT (37 atoms): 135 s on 16 vCPUs (AMD EPYC).", "r²SCAN+rVV10 single point in our DFT code, 6 runs (108 to 109 atoms): 43 to 237 s each on 16 vCPUs (AMD EPYC, AMD EPYC 9755, Intel Xeon 6975P-C).", "r²SCAN+rVV10 relaxation in our DFT code, 13 runs (109 atoms): 155 to 1,432 s each on 16 vCPUs (AMD EPYC 9755, Intel Xeon 6975P-C, Intel Xeon Platinum 8488C).", "HSE06 single point in our DFT code (108 atoms): 14 s on one H100.", "HSE06 relaxation in our DFT code, 11 runs (109 atoms): 14 to 48 s each on one H100.", "r²SCAN+rVV10 search for a lower electronic state in our DFT code, 6 runs (109 atoms): 505 to 2,243 s each on 16 vCPUs (AMD EPYC 9755, Intel Xeon 6975P-C).", "HSE06 search for a lower electronic state in our DFT code, 6 runs (109 atoms): 53 to 219 s each on one H100.", "screened hybrid single point in our DFT code (108 atoms): 31 s on one H200.", "screened hybrid single point with a search for a lower electronic state in our DFT code, 4 runs (109 atoms): 52 to 167 s each on one H100.", "rev-vdW-DF2 single point in our DFT code (108 atoms): 26 s on 16 vCPUs (AMD EPYC).", "rev-vdW-DF2 relaxation with a search for a lower electronic state in our DFT code, 4 runs (109 atoms): 243 to 438 s each on 16 vCPUs (Intel Xeon 6975P-C, Intel Xeon Platinum 8259CL).", "r²SCAN+rVV10 spin–orbit single point in our DFT code (108 atoms): 15 s on one H200.", "r²SCAN+rVV10 spin–orbit single point with a search for a lower electronic state in our DFT code, 4 runs (109 atoms): 30 to 62 s each on one H100."]}